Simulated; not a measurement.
{"formula": "MgVO3", "space_group": "Cmcm", "property": "altermagnetism and spin splitting", "method": {"name": "r²SCAN+U (U = 1 eV on V)", "program": "dft", "known_error": "Its classing of a given order agreed with a second analysis for all 137 antiferromagnets in our tests, so it is as sure as the calculated order and structure."}, "notes": ["These values belong to the calculated collinear order, which may well not be the real one, and another order would have others.", "The remaining notes are on the crystal's structure and ground state.", "r²SCAN+U can choose the wrong magnetic order, or give one to a crystal that really has none.", "A U can give moments to a compound with one d electron that really has none, as it does the metal SrVO₃, and VO₂, whose ions really pair."], "caution": "The crystal's structure or ground state is in some doubt; see the notes after the results.", "structure": {"cell": {"a": 5.258, "b": 10.104, "c": 5.229}, "sites": [["Mg", "4c", 0, 0.0743, 0.25], ["V", "4c", 0, 0.4294, 0.25], ["O", "4c", 0, 0.2663, 0.25], ["O", "8e", 0.2623, 0, 0]], "relaxed_in": "r²SCAN+U (U = 1 eV on V)", "starting_structure": "a measured one from the Crystallography Open Database"}, "values": {"is_altermagnet": false, "largest_spin_moment_within_a_sphere_μB": 0.72}, "ground_state": {"method": "r²SCAN+U", "program": "dft", "energy_above_hull_meV_per_atom": 0, "magnetic_order": "antiferromagnetic", "kind_of_order_is_decided_in_this_method": false}, "notes_on_the_results": {"notes": ["In the calculated order, spins are parallel out to 2.98 Å, and opposed in half of the V–V pairs at 5.19 Å and in none at 5.23 Å. The real crystal's pattern can be another.", "It isn't an altermagnet, since a translation takes one spin's atoms to the other's, which makes the two spins' bands the same at every k-point. None of the orders that were searched is one.", "The remaining notes are on the crystal's structure and ground state.", "The crystal's relaxation began in space group Cmc2_1 with 10 atoms in the primitive cell, and ended within 0.03 Å of the higher symmetry of space group Cmcm.", "The magnetic order is undecided, since the lowest states are too close to rank with confidence.", "The gap depends on the order: in r²SCAN+U and on the same k-points, another state, with a net moment of 1.0 μB per formula unit, has a gap that is 0.14 eV narrower."]}}